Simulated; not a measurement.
{"formula": "La3CuAg2", "space_group": "Cmmm", "property": "orbital make-up of the electronic states", "method": {"name": "r²SCAN, with Löwdin's projections of the states", "program": "our DFT code", "known_error": "In our tests on 61 crystals, our DFT code and VASP agreed within 0.05 eV on a centre and 1 point on a share nine times in ten, but another choice of orbitals often changes a share by 10 to 60% of itself, and typically moves a centre by 0.1 eV, or by 0.3 for an early metal's d and 0.7 for a metal's p."}, "notes": ["Our DFT code projects the states on free atoms' orbitals, made orthogonal by Löwdin's method, and our own script averages over energy, so counts and shares are approximate.", "A shell's centre is the mean energy of the middle 80% of its filled states, over all its element's atoms, and its marks are the means around their 10% and 90% points. Its count includes its share of the bonds, so a formally empty shell has one too.", "Energies are from the Fermi level, and states are counted down to −12 eV, or −17 for La 5d. A shell may have gaps between its marks, so its centre is a mean and needn't be a level. Weight in a distant band can pull a mark far out, and the centre too.", "Densities of states are of both spins, and are converged to about 5%, except beside narrow peaks and in dips. Those at the Fermi level are averaged over about 0.1 eV, so beside a steep edge they take in its tail.", "The rest of the states lies in shells that aren't named, such as most elements' outer s, or in no orbital, as between the atoms. Most metals' empty p shells aren't projected on, so their neighbours' counts and shares take in part of that weight.", "The d shell of La is wide enough to take in part of the neighbours' states, so its weight in the filled states and at the Fermi level can be too high.", "The f shell of La is empty in the free atom, so its count is mixed in from other states, and its weight in the filled states and at the Fermi level depends much on the projection."], "structure": {"cell": {"a": 5.313, "b": 15.939, "c": 3.754}, "sites": [["La", "2a", 0, 0, 0], ["La", "4i", 0, 0.344, 0], ["Cu", "2c", 0.5, 0, 0.5], ["Ag", "4j", 0, 0.1762, 0.5]], "relaxed_in": "r²SCAN", "starting_structure": "a calculated one from the Alexandria database"}, "values": {"filled_shells": {"La 5d": {"electrons_per_atom": 2.3, "centre_eV": -1.73, "lower_mark_eV": -4.4, "upper_mark_eV": -0.2}, "La 4f": {"electrons_per_atom": 0.2, "centre_eV": -1.41, "lower_mark_eV": -4.6, "upper_mark_eV": -0.1}, "Cu 3d": {"electrons_per_atom": 9.7, "centre_eV": -3.05, "lower_mark_eV": -3.3, "upper_mark_eV": -2.7}, "Ag 4d": {"electrons_per_atom": 9.7, "centre_eV": -5.08, "lower_mark_eV": -5.3, "upper_mark_eV": -4.7}}, "states_at_the_fermi_level_per_eV_per_atom": 0.72, "mean_states_per_eV_per_atom_in_ranges_from_the_fermi_level": {"−1.5 to 0 eV": 0.63, "−0.3 to 0 eV": 0.79, "0 to 0.3 eV": 1.12, "0 to 1.5 eV": 1.24}, "shares_at_the_fermi_level_percent": {"La 5d": 67, "La 4f": 8, "Ag 4d": 3, "Cu 3d": 2, "the rest": 20}, "states_at_the_fermi_level_per_eV_per_atom_of_its_element": {"La 5d": 0.96, "La 4f": 0.11, "Cu 3d": 0.1, "Ag 4d": 0.066}}, "ground_state": {"method": "r²SCAN", "program": "our DFT code", "energy_above_hull_meV_per_atom": 26, "magnetic_order": "none"}, "notes_on_the_results": {"notes": ["Within 1.5 eV of the Fermi level the density of states, per eV and atom and averaged over about 0.1 eV, is highest (2.23) at the upper end of that range. Within 1.5 eV of the Fermi level it is lowest (0.21) at the lower end of that range."]}, "run_times": {"this_property": ["Our DFT code, r²SCAN single point with density of states (6 atoms, 490 k-points, 3,042-point k-mesh for the density of states): 18 s on 16 vCPUs (AMD EPYC)."]}}